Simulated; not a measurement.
{"step": "CCHCHCHCCH2CH2CO* + O* → CCHCHCHCCHCH2CO* + OH*", "face": "Rh(111)", "about": "Part of a network of reactions for the thermal atomic layer deposition of Rh on itself. The slab was cut from the crystal at rev-vdW-DF2's lattice (a = 3.811 Å), and is 6.6 Å thick, with its lowest 50% of atoms held. In rev-vdW-DF2's tests of this slab with Cl, CO and an adatom, a finer k-mesh than the energies' moved an energy of adsorption by up to 0.01 eV (0.6%), a wider cell (where the site was the same) by 0.04 eV (2.1%), and more held layers by 0.06 eV (3.0%), where the percentages are of those energies' mean size. The clean slab has no moment in rev-vdW-DF2, but r²SCAN+rVV10 has a magnetic state that is 3 meV an atom lower, which isn't used.", "method": "Plane-wave PAW DFT in our DFT code. rev-vdW-DF2 made the structures and vibrations, from starts that learned potentials proposed, and r²SCAN+rVV10, optB88-vdW and RPBE are single points on those structures. optB88-vdW is close kin to rev-vdW-DF2, so their agreement shows little, and RPBE has no dispersion, so it binds large fragments too weakly. A star marks what is adsorbed. Each fragment is alone in its cell on a clean face, where a film that grows is crowded and rough. Energies are electronic, with no zero-point energy unless they say so. The slab is Rh100, with its lowest 50 atoms held, in a cell of 1.57 nm² by 22.5 Å, with a dipole correction. Its k-mesh is 2×2 shifted for structures and 3×3 for energies, which are extrapolated from a Gaussian smearing of 0.2 eV. Each energy had a search for lower electronic states. rev-vdW-DF2's also tested for a magnet, and the other methods have spin only where it found one. Wavenumbers are with the slab held still, so by the reduced mass the stretch of a bond to one of its atoms is too low, by up to about half where that atom is much the lighter. Reactants and products are each at their lowest found, and apart, from runs that aren't among those timed here. Atoms count as bonded within 1.22 times the sum of their covalent radii plus 0.1 Å, and hollows of different stacking aren't told apart.", "search": "The learned potential PET-MAD began 18 scans and 40 guesses with the bonds half made, and refined the lowest, which it also tried at 24 other places. Another learned potential climbed from 32 copies of the lowest tops. DFT tried 2 of the lowest paths, and a lower one may exist. Moves between sites and conformers are taken to be faster than the step. One calculator jumped between all these structures, which is the likely cause of any warning on its trajectory's energy.", "known_errors": ["Against 15 barriers of small molecules on Ru, Rh, Ir and NiAl, derived from measurements (three are those of functionals that match molecular beams, one of them RPBE), the mean absolute error was 0.41 eV (46% of the mean size) in rev-vdW-DF2, 0.50 (55%) in r²SCAN+rVV10, 0.35 (39%) in optB88-vdW and 0.16 (18%) in RPBE. On average rev-vdW-DF2 put the 7 from the gas 0.56 eV (77%) too low, the 5 splittings on the surface 0.29 eV (31%) too low and the 3 recombinations 0.28 eV (22%) too high. In rev-vdW-DF2, 29 differences between them of over 0.2 eV (0.87 on average) were 58% off, and 86% had the right sign. So rev-vdW-DF2 missed our pass mark (0.2 eV and 25%, with differences under 50% off and 85% right in sign). RPBE met it. Trends between faces are barely tested. No measured case had a halogen, a precursor or a large ligand, or was on Mo or a silicide.", "A random 162 steps were searched again on PET-MAD alone, about three times as hard and from another seed. In rev-vdW-DF2 its top was over 0.1 eV lower (about 14% of a typical barrier) in 24, and that much higher in 11. Only 10 of the lower ones were converged saddles that lead to the products, and those were at most 0.5 eV lower.", "As a test of the program alone, VASP made r²SCAN+rVV10 single points on the same structures for 1099 steps of smaller fragments without spin. Its barriers differed from our DFT code's by a mean 0.004 eV (0.6% of their mean size), and by at most 0.03."], "outcome": "The top is a saddle that was converged on DFT's forces, with a negative curvature along its mode. DFT relaxations from its two sides gave the structures before and after it. Those could stop at 0.05 eV/Å, so either may be a shelf and no true minimum.", "top_above_the_reactants_eV": {"rev-vdW-DF2": 1.21, "r²SCAN+rVV10": 1.31, "optB88-vdW": 1.26, "RPBE": 1.32, "range": "0.11 eV, 9% of their mean size (0.10 eV without RPBE)"}, "reaction_energy_eV": {"rev-vdW-DF2": 0.2, "r²SCAN+rVV10": 0.12, "optB88-vdW": 0.27, "RPBE": 0.43, "range": "0.31 eV, 122% of their mean size (0.15 eV without RPBE)", "signs": "agree"}, "rates": {"about": "By transition-state theory, at kT/h over the highest in free energy of the top and the two sides, with no tunnelling, diffusion or count of equivalent paths. Where two fragments meet, a constant is per site, and is to be multiplied by both coverages. The adsorbate's atoms vibrate harmonically on a rigid slab, with imaginary modes and those under 50 cm⁻¹ raised to that, which understates the entropy of what is loosely bound.", "°C": [200, 300, 400], "forward": {"rev-vdW-DF2_zero_point_change_to_the_top_eV": -0.18, "rev-vdW-DF2_prefactor_over_the_top_at_300_°C_per_s": "9.7e+12", "log10_rate_constant_per_s": {"rev-vdW-DF2": [1.9, 3.9, 5.3], "r²SCAN+rVV10": [0.8, 3.0, 4.6], "optB88-vdW": [1.4, 3.5, 5.0], "RPBE": [0.8, 3.0, 4.5], "range": [1.1, 0.9, 0.8], "range_without_RPBE": [1.1, 0.9, 0.7]}}, "backward": {"rev-vdW-DF2_zero_point_change_to_the_top_eV": -0.11, "rev-vdW-DF2_prefactor_over_the_top_at_300_°C_per_s": "3.8e+12", "log10_rate_constant_per_s": {"rev-vdW-DF2": [2.9, 4.6, 5.8], "r²SCAN+rVV10": [1.0, 3.0, 4.4], "optB88-vdW": [3.2, 4.8, 6.0], "RPBE": [4.3, 5.7, 6.7], "range": [3.3, 2.7, 2.3], "range_without_RPBE": [2.2, 1.8, 1.6]}}}, "in_rev-vdW-DF2": {"apart": {"CCHCHCHCCH2CH2CO*": "C to 3 Rh; C to 1 Rh (×4); C to 2 Rh; O to 1 Rh", "O*": "O to 3 Rh", "CCHCHCHCCHCH2CO*": "C to 3 Rh (×2); C to 1 Rh (×4); C to 2 Rh; O to 1 Rh", "OH*": "O to 3 Rh"}, "along_the_path": {"before": {"eV_against_the_top_on_the_structures_mesh": -1.11, "parting_C9–H11_Å": 1.1, "forming_H11–O17_Å": 2.3, "bonded": "C to 3 Rh; C to 1 Rh (×4); C to 2 Rh; O to 1 Rh; O to 3 Rh"}, "top": {"eV_against_the_top_on_the_structures_mesh": 0.0, "parting_C9–H11_Å": 1.5, "forming_H11–O17_Å": 1.16, "bonded": "C to 3 Rh; C to 1 Rh (×4); C to 2 Rh; O to 1 Rh; O to 3 Rh"}, "after": {"eV_against_the_top_on_the_structures_mesh": -0.5, "parting_C9–H11_Å": 2.35, "forming_H11–O17_Å": 0.98, "bonded": "C to 3 Rh; C to 1 Rh (×4); C to 2 Rh; O to 1 Rh; O to 2 Rh"}}, "at_the_top": {"bonds_to_the_slab_Å": {"C1–Rh(s)": [1.97, 1.97, 2.06], "C2–Rh(s)": [2.16], "C4–Rh(s)": [2.31], "C6–Rh(s)": [2.14], "C8–Rh(s)": [2.1, 2.19], "C15–Rh(s)": [1.93], "O16–Rh(s)": [2.15], "O17–Rh(s)": [2.07, 2.12, 2.17]}, "own_bonds_Å": {"C1–C2": 1.43, "C2–C4": 1.46, "C4–C6": 1.43, "C6–C8": 1.47, "C8–C9": 1.43, "C9–C12": 1.51, "C12–C15": 1.51, "C15–O16": 1.26, "H11–O17": 1.16}, "bader_charge_e": -1.3, "bader_charges_e": {"C1": -0.33, "C2": -0.06, "C4": -0.06, "C6": -0.07, "C8": -0.17, "C9": -0.12, "C12": 0.04, "C15": 0.71, "O16": -1.05, "O17": -0.91}, "work_function_eV": {"clean": 5.42, "with_it": 4.7}, "d_band_centre_of_the_bonded_atoms_when_clean_eV": -1.77, "largest_move_of_a_slab_atom_Å": 0.23, "wavenumbers_cm-1": "1259i 100 128 158 182 235 269 286 305 319 358 369 403 413 437 461 501 507 541 552 561 626 741 775 793 810 874 901 923 953 1032 1049 1116 1138 1153 1155 1197 1260 1281 1308 1332 1358 1379 1396 1422 2883 2927 2962 2994 3040 3062", "structure_Å": "C1 0.00 0.00 1.30; C2 -1.14 -0.31 2.10; H3 -1.18 -1.21 2.72; C4 -2.22 0.67 2.26; H5 -3.11 0.31 2.77; C6 -2.06 2.08 2.13; H7 -2.81 2.70 2.65; C8 -0.76 2.70 1.83; C9 -0.22 3.52 2.87; H10 -0.75 3.42 3.83; H11 -0.82 4.78 2.30; C12 1.25 3.80 3.10; H13 1.68 3.02 3.76; H14 1.38 4.76 3.64; C15 2.16 3.87 1.90; O16 3.40 3.90 2.09; O17 -1.23 5.48 1.47; Rh(s) -1.37 -0.83 0.01; Rh(s) 1.38 -0.80 0.14; Rh(s) 0.06 1.64 0.21; Rh(s) -2.72 1.52 0.17; Rh(s) -1.30 3.88 0.07; Rh(s) 1.48 3.90 0.09; Rh(s) 4.12 3.90 0.07; Rh(s) -2.69 6.24 0.06; Rh(s) 0.06 6.25 0.05"}}, "notes": ["Whatever has over nine atoms other than H is in a wider cell than the rest. Each energy is taken against its own cell's clean slab."], "run_times": ["a search for a fragment's poses with the learned potential PET-MAD (116 atoms): 768 s on 16 vCPUs (AMD EPYC).", "a search for a step's saddles with the learned potential PET-MAD (117 atoms): 1,948 s on 16 vCPUs (Intel Xeon).", "rev-vdW-DF2 search for a saddle and its ends in our DFT code, with the learned potential PET-MAD choosing the steps (117 atoms): 1,019 s on 16 vCPUs (AMD EPYC).", "rev-vdW-DF2 relaxation of a slab in our DFT code (100 atoms): 59 s on 16 vCPUs (AMD EPYC).", "rev-vdW-DF2 single point on a slab in our DFT code, with a search for lower electronic states, 3 runs (100 to 117 atoms): 47 to 2,593 s each on 16 vCPUs (AMD EPYC, Intel Xeon).", "r²SCAN+rVV10 single point on a slab in our DFT code, with a search for lower electronic states, 2 runs (100 to 117 atoms): 443 to 507 s each on 16 vCPUs (AMD EPYC, Intel Xeon).", "optB88-vdW single point on a slab in our DFT code, with a search for lower electronic states, 2 runs (100 to 117 atoms): 120 to 131 s each on 16 vCPUs (AMD EPYC, Intel Xeon).", "RPBE single point on a slab in our DFT code, with a search for lower electronic states, 2 runs (100 to 117 atoms): 94 to 97 s each on 16 vCPUs (AMD EPYC).", "searches for saddles and their ends with a learned potential, and not DFT (117 atoms): 18 s on one shared H100.", "rev-vdW-DF2 force constants of an adsorbate by finite differences in our DFT code, 3 runs (117 atoms): 1,236 to 3,394 s each on 16 vCPUs (AMD EPYC, Intel Xeon)."]}